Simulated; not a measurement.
{"formula": "RuGe", "space_group": "P2_13", "property": "electronic permittivity and Born charges", "method": {"name": "HSE06 perturbation theory, with the ions held, on the structure from r²SCAN", "program": "dft", "known_error": "In our tests of HSE06 on 19 crystals without moments, the electronic permittivity was typically 2% from the measured one, and at worst 35% too low."}, "notes": ["The indices and the reflectance, at normal incidence, hold well below the gap and above the vibrations, and the polarisability is by Clausius and Mossotti's relation.", "Tensors have x along a and y in the plane of a and b, and a Born tensor is that of the atom at its site's listed position, with a row for each direction of the field.", "The structure's stability wasn't tested in HSE06.", "The remaining notes are on the crystal's structure and ground state.", "In an intermetallic compound, boride, carbide or silicide of a transition metal, the gap in r²SCAN can be too wide as well as too narrow."], "caution": "Some of these results are doubtful; see the notes after them.", "values": {"electronic_permittivity": 22.9, "refractive_index": 4.79, "principal_refractive_indices": [4.787, 4.787, 4.787], "birefringence": 0.0, "reflectance_below_the_gap": 0.428, "electronic_polarisability_Å3_per_formula_unit": 6.0, "electronic_permittivity_tensor": [[22.9, 0, 0], [0, 22.9, 0], [0, 0, 22.9]], "born_charges_e": [{"site": "Ru", "mean": -4.63, "tensor": [[-4.63, 0.31, 0.76], [0.76, -4.63, 0.31], [0.31, 0.76, -4.63]]}, {"site": "Ge", "mean": 4.63, "tensor": [[4.63, 0.51, 0.25], [0.25, 4.63, 0.51], [0.51, 0.25, 4.63]]}]}, "structure": {"cell": {"a": 4.854}, "sites": [["Ru", "4a", 0.3727, 0.3727, 0.3727], ["Ge", "4a", 0.6639, 0.6639, 0.6639]], "relaxed_in": "r²SCAN", "starting_structure": "a calculated one from the Materials Project"}, "ground_state": {"method": "r²SCAN", "program": "dft", "energy_above_hull_meV_per_atom": 7, "magnetic_order": "none"}, "notes_on_the_results": {"notes": ["Where the gap without exact exchange is narrow or closed, as it is here, HSE06's electronic permittivity can be far off.", "The remaining notes are on the crystal's structure and ground state.", "Learned potentials relaxed some other structures of this formula and put them higher, and DFT didn't calculate them, so one may still be lower."]}, "run_times": {"this_property": ["HSE06 single point (8 atoms, 5×5×5 k-mesh): 36 s on 16 vCPUs (AMD EPYC).", "HSE06 DFPT permittivity and Born charges with their ground state (8 atoms, 5×5×5 k-mesh, 6×6×6 k-mesh for the field's response in a reduced basis, 3×3×3 k-mesh for the exact exchange in that response): 9.4 min on 16 vCPUs (AMD EPYC).", "Together these used 2.7 vCPU-hours."]}}